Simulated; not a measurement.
{"formula": "BaAgSeF", "space_group": "P4/nmm", "property": "point defect", "of": {"defect": "Ba on Ag's site"}, "method": {"name": "HSE06 supercell at one k-point, with the atoms held where r²SCAN left them after a search in PBEsol, and corrected for its size", "program": "VASP 6.6.1, with our DFT code for the band gap and the permittivities, and pydefect 0.10.1 for the correction"}, "notes": ["Charges from +1 to −3 were calculated, in a supercell of 48 atoms whose images lie 9.7 Å apart. There, at one mean-value k-point, away from Γ, VASP relaxed 18 defect structures with PBEsol, and then, with r²SCAN, the best at each charge that the defect held. A relaxation stops, often at its first step in the second functional, once it is predicted to gain under 4 meV more in the first or 8 meV in the second, and that gain is counted. One that runs out of steps may have up to 50 meV left. The size correction (after Kumagai and Oba) uses a static permittivity of 12.7 to 14.8 by axis.", "Only the nearest neighbours are listed, so longer bonds may be left out.", "The remaining notes are on the crystal's structure and ground state.", "r²SCAN puts Cu's and Ag's filled d levels too high, so such a compound's gap is typically 0.6 to 1.1 eV too narrow, and can close."], "caution": "Some of these results are doubtful; see the notes after them.", "values": {"host_band_gap_eV": 2.27, "stable_charges": [1, 0], "further_charges_may_be_stable": true, "transition_levels": [{"charges": "+1/0", "above_valence_band_eV": null, "below_conduction_band_eV": null}]}, "structure": {"origin_choice": 2, "cell": {"a": 4.354, "c": 9.489}, "sites": [["Ag", "2a", 0.75, 0.25, 0], ["Ba", "2c", 0.25, 0.25, 0.3411], ["Se", "2c", 0.25, 0.25, 0.8185], ["F", "2b", 0.75, 0.25, 0.5]], "relaxed_in": "r²SCAN", "starting_structure": "a calculated one from the Materials Project"}, "ground_state": {"method": "r²SCAN", "program": "our DFT code", "energy_above_hull_meV_per_atom": 0, "magnetic_order": "none"}, "notes_on_the_results": {"notes": ["VASP then ran HSE06 on two of the defect's structures and on the perfect cell, with the atoms held. Those are the states that were stable in r²SCAN or might become so, and the hybrid hasn't tested any other charge. The valence-band top is the perfect cell's highest level, moved by r²SCAN's step from its k-point to the true top, and the gap of 2.3 eV is HSE06's by our DFT code.", "As the Fermi level rises through the gap, the defect's charge goes from +1 to 0. (+1/0) isn't settled: at a charge of 0, the search for a trapped electron found only one that has at most a quarter of its orbital on any one atom, and whose depth this method can't give. Such a carrier can still be a small polaron that one atom shares with its neighbours. By r²SCAN or r²SCAN+rVV10, with the self-interaction taken out, most that we examined had over two thirds of their orbital on seven atoms. It isn't known whether the defect can turn negative.", "Counting from the valence-band top, the study from r²SCAN's energies, in the same gap, has (+1/−1) unsettled at 2.22 eV.", "At a charge of +1, it has 4 Se at 2.99 to 3.03 Å and 4 Ag at 3.32 to 3.51 Å, where Ag had 4 Se at 2.78 Å and 4 Ag at 3.08 Å."], "on_the_method": {"known_error": "This sort of defect wasn't checked systematically, but donors' levels deeper than 0.1 eV were 0.3 eV from measured ones on average, and anion vacancies' 0.5 eV."}}, "run_times": {"this_property": ["Our DFT code, r²SCAN single point (8 atoms, 64 k-points): 11 s on 4 vCPUs (AMD EPYC).", "Our DFT code, HSE06 single point (8 atoms, 64 k-points): 13 s on 16 vCPUs (AMD EPYC).", "Our DFT code, r²SCAN single point with band energies (8 atoms, 147 k-points, bands at 4 k-points): 11 s on 4 vCPUs (AMD EPYC).", "Our DFT code, r²SCAN DFPT Γ-point phonons, permittivity and Born charges with their ground state (8 atoms, 72 k-points, further k-points of its own for the field's response): 31 s on 16 vCPUs (AMD EPYC).", "pydefect, finite-size charge corrections, 30 runs: 2 to 4 s each on 4 vCPUs, summing to 84 s.", "Its runs, timed or not, include those on the perfect crystal, and the semilocal search for the defect's structures."]}}